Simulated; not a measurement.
{"formula": "MgVSiO5", "space_group": "Cc", "property": "Bader charges", "method": {"name": "r²SCAN+U (U = 1 eV on V), with Bader's analysis of the density", "program": "our DFT code", "known_error": "In our tests on over 100 crystals, our DFT code's and VASP's mean charges of an element differed by 0.01 e in the median, and by about 0.3 e at most, in perchlorates, where our DFT code's match a calculation with all the electrons."}, "notes": ["Sites are numbered by element in the order of the structure's list, and are given only where an element's atoms differ by 0.05 e or more.", "A Bader charge is not an oxidation state: in a salt it's usually smaller, and in an alloy it also counts how the atoms share the space.", "Our own script averages the atoms' charges, and gives any maximum of the density on a bond between two like atoms of a non-metal or metalloid to those atoms.", "The remaining notes are on the crystal's structure and ground state.", "r²SCAN+U can choose the wrong magnetic order, or give one to a crystal that really has none.", "A U can give moments to a compound with one d electron that really has none, as it does the metal SrVO₃, and VO₂, whose ions really pair."], "caution": "The crystal's structure or ground state is in some doubt; see the notes after the results.", "values": {"mean_charges_e": {"Mg": 1.78, "V": 2.23, "Si": 3.31, "O": -1.46}, "charges_of_unlike_sites_e": {"O1": -1.1, "O2": -1.52, "O3": -1.55, "O4": -1.56, "O5": -1.6}, "mean_basin_volumes_Å3": {"Mg": 5.2, "V": 6.9, "Si": 2.8, "O": 13.6}}, "structure": {"cell": {"a": 6.04, "b": 8.454, "c": 7.012, "beta": 112.55}, "sites": [["Mg", "4a", 0, 0.1711, 0], ["V", "4a", 0.0109, 0.4819, 0.3189], ["Si", "4a", 0.0126, 0.1903, 0.5923], ["O", "4a", 0.0037, 0.4148, 0.0903], ["O", "4a", 0.1538, 0.3015, 0.4869], ["O", "4a", 0.1954, 0.0948, 0.7919], ["O", "4a", 0.347, 0.442, 0.9335], ["O", "4a", 0.3664, 0.1985, 0.2003]], "relaxed_in": "r²SCAN+U (U = 1 eV on V)", "starting_structure": "a calculated one from the Alexandria database"}, "ground_state": {"method": "r²SCAN+U", "program": "our DFT code", "energy_above_hull_meV_per_atom": 56, "magnetic_order": "ferromagnetic", "kind_of_order_is_decided_in_this_method": false}, "notes_on_the_results": {"notes": ["The remaining notes are on the crystal's structure and ground state.", "The crystal's relaxation moved far from the starting structure.", "Another structure of this formula, one from the Materials Project in space group P1, lies 10 meV per atom below the crystal.", "The magnetic order is undecided, since the lowest states are too close to rank with confidence.", "The gap depends on the order: in r²SCAN+U and on the same k-points, another state, with opposed spins and no net moment, has a gap that is 0.19 eV wider."]}, "run_times": {"this_property": ["Our DFT code, r²SCAN+U single point with Bader charges (16 atoms, 360 k-points, spin-polarised): 54 s on 16 vCPUs (AMD EPYC)."]}}